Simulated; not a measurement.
{"step": "SiCl2F2* → SiCl2F* + F*", "face": "ZrSi₂(021)", "about": "Part of a network of reactions for the thermal atomic layer deposition of ZrSi2 on itself. The slab was cut from the crystal at rev-vdW-DF2's lattice (a = 3.698, b = 14.789, c = 3.674 Å), and is 8.9 Å thick, with its lowest 56% of atoms held and Si outermost. In rev-vdW-DF2 it had the lowest surface energy, by only 2.8%, of 36 endings of 9 low-index faces that aren't polar, each in its smallest cell, at chemical potentials midway between those of the film's equilibria with its two neighbouring solids. In rev-vdW-DF2's tests of this slab with Cl, CO and an adatom, a finer k-mesh than the energies' moved an energy of adsorption by up to 0.02 eV (1.3%), a wider cell (where the site was the same) by 0.03 eV (2.3%), and more held layers by 0.10 eV (7.1%), where the percentages are of those energies' mean size. By rev-vdW-DF2's static energies this ending would take up more Si even at the film's Si-poor limit, so a lone fragment here binds to a face that would probably be partly covered.", "method": "Plane-wave PAW DFT in our DFT code. rev-vdW-DF2 made the structures and vibrations, from starts that learned potentials proposed, and r²SCAN+rVV10, optB88-vdW and RPBE are single points on those structures. optB88-vdW is close kin to rev-vdW-DF2, so their agreement shows little, and RPBE has no dispersion, so it binds large fragments too weakly. A star marks what is adsorbed. Each fragment is alone in its cell on a clean face, where a film that grows is crowded and rough. Energies are electronic, with no zero-point energy unless they say so. The slab is Zr18Si36, with its lowest 30 atoms held, in a cell of 0.92 nm² by 27.5 Å, with a dipole correction. Its k-mesh is 2×2 shifted for structures and 3×3 for energies, which are extrapolated from a Gaussian smearing of 0.2 eV. Each energy had a search for lower electronic states. rev-vdW-DF2's also tested for a magnet, and the other methods have spin only where it found one. Wavenumbers are with the slab held still, so by the reduced mass the stretch of a bond to one of its atoms is too low, by up to about half where that atom is much the lighter. Reactants and products are each at their lowest found, and apart, from runs that aren't among those timed here. For a metal complex that any cycle doses, a whole silane, H2, O2, O3 and N2O, that is only among the forms in which it lands from the gas. Free molecules and solids were relaxed in rev-vdW-DF2 too, in cells and meshes of their own, and each method has one cutoff for them and the slab. Atoms count as bonded within 1.22 times the sum of their covalent radii plus 0.1 Å, and hollows of different stacking aren't told apart.", "search": "The learned potential PET-MAD began 18 scans and 40 guesses with the bonds half made, and refined the lowest. Another learned potential climbed from 32 copies of the lowest tops. DFT tried 2 of the lowest paths, and a lower one may exist. Moves between sites and conformers are taken to be faster than the step. One calculator jumped between all these structures, which is the likely cause of any warning on its trajectory's energy.", "known_errors": ["Against 15 barriers of small molecules on Ru, Rh, Ir and NiAl, derived from measurements (three are those of functionals that match molecular beams, one of them RPBE), the mean absolute error was 0.41 eV (46% of the mean size) in rev-vdW-DF2, 0.50 (55%) in r²SCAN+rVV10, 0.35 (39%) in optB88-vdW and 0.16 (18%) in RPBE. On average rev-vdW-DF2 put the 7 from the gas 0.56 eV (77%) too low, the 5 splittings on the surface 0.29 eV (31%) too low and the 3 recombinations 0.28 eV (22%) too high. In rev-vdW-DF2, 29 differences between them of over 0.2 eV (0.87 on average) were 58% off, and 86% had the right sign. So rev-vdW-DF2 missed our pass mark (0.2 eV and 25%, with differences under 50% off and 85% right in sign). RPBE met it. Trends between faces are barely tested. No measured case had a halogen, a precursor or a large ligand, or was on Mo or a silicide.", "A random 162 steps were searched again on PET-MAD alone, about three times as hard and from another seed. In rev-vdW-DF2 its top was over 0.1 eV lower (about 14% of a typical barrier) in 24, and that much higher in 11. Only 10 of the lower ones were converged saddles that lead to the products, and those were at most 0.5 eV lower.", "As a test of the program alone, VASP made r²SCAN+rVV10 single points on the same structures for 1099 steps of smaller fragments without spin. Its barriers differed from our DFT code's by a mean 0.004 eV (0.6% of their mean size), and by at most 0.03."], "outcome": "The top is a saddle that was converged on DFT's forces, with a negative curvature along its mode. DFT relaxations from its two sides gave the structures before and after it. Those could stop at 0.05 eV/Å, so either may be a shelf and no true minimum. It's the highest point of a path of several stages, not all of which DFT followed. The reactants are still whole on both sides of this saddle, so it only changes how they're bound. A further search went on from there towards the products, and its top lies 0.48 eV lower in rev-vdW-DF2, though that is no converged saddle.", "top_above_the_reactants_eV": {"rev-vdW-DF2": 0.51, "r²SCAN+rVV10": 0.57, "optB88-vdW": 0.54, "RPBE": 0.92, "range": "0.41 eV, 65% of their mean size (0.06 eV without RPBE)"}, "top_above_the_free_molecule_eV": {"rev-vdW-DF2": 0.21, "r²SCAN+rVV10": 0.24, "optB88-vdW": 0.14, "RPBE": 1.09, "range": "0.95 eV, 226% of their mean size (0.10 eV without RPBE)", "signs": "agree"}, "reaction_energy_eV": {"rev-vdW-DF2": -0.95, "r²SCAN+rVV10": -1.01, "optB88-vdW": -0.9, "RPBE": -0.5, "range": "0.51 eV, 61% of their mean size (0.11 eV without RPBE)", "signs": "agree"}, "rates": {"about": "By transition-state theory, at kT/h over the highest in free energy of the top and the two sides, with no tunnelling, diffusion or count of equivalent paths. Where two fragments meet, a constant is per site, and is to be multiplied by both coverages. The adsorbate's atoms vibrate harmonically on a rigid slab, with imaginary modes and those under 50 cm⁻¹ raised to that, which understates the entropy of what is loosely bound.", "°C": [200, 300, 400], "forward": {"rev-vdW-DF2_zero_point_change_to_the_top_eV": -0.03, "rev-vdW-DF2_prefactor_over_the_top_at_300_°C_per_s": "2.1e+11", "log10_rate_constant_per_s": {"rev-vdW-DF2": [6.2, 7.1, 7.8], "r²SCAN+rVV10": [5.6, 6.6, 7.3], "optB88-vdW": [6.0, 6.9, 7.6], "RPBE": [1.9, 3.5, 4.7], "range": [4.3, 3.6, 3.1], "range_without_RPBE": [0.6, 0.5, 0.5]}}, "backward": {"rev-vdW-DF2_zero_point_change_to_the_top_eV": 0.0, "rev-vdW-DF2_prefactor_over_the_top_at_300_°C_per_s": "1.0e+12", "log10_rate_constant_per_s": {"rev-vdW-DF2": [-3.5, -0.8, 1.1], "r²SCAN+rVV10": [-4.8, -1.9, 0.2], "optB88-vdW": [-3.3, -0.6, 1.3], "RPBE": [-3.1, -0.4, 1.4], "range": [1.7, 1.5, 1.2], "range_without_RPBE": [1.5, 1.3, 1.1]}}, "from_the_gas": {"about": "Of an ideal gas that is trapped at every collision, and then either leaves or takes this step, on 15 sites a nm².", "collisions_per_site_and_s_at_10_Pa": [6900.0, 6300.0, 5800.0], "log10_chance_per_collision": {"rev-vdW-DF2": [-7.2, -6.7, -6.2], "r²SCAN+rVV10": [-7.6, -7.0, -6.5], "optB88-vdW": [-6.5, -6.1, -5.7], "RPBE": [-16.6, -14.4, -12.8], "range": [10.1, 8.3, 7.1], "range_without_RPBE": [1.1, 0.9, 0.8]}}}, "in_rev-vdW-DF2": {"apart": {"SiCl2F2*": "no bond to the slab", "F*": "F to 1 Si and 1 Zr", "SiCl2F*": "Si to 1 Si; Cl to 1 Zr"}, "along_the_path": {"before": {"eV_against_the_top_on_the_structures_mesh": -0.42, "parting_F1–Si2_Å": 1.59, "bonded": "no bond to the slab"}, "top": {"eV_against_the_top_on_the_structures_mesh": 0.0, "parting_F1–Si2_Å": 1.73, "bonded": "F to 1 Zr (×2); Si to 1 Si"}, "after": {"eV_against_the_top_on_the_structures_mesh": -0.11, "parting_F1–Si2_Å": 1.87, "bonded": "F to 1 Zr (×2); Si to 1 Si and 1 Zr"}}, "at_the_top": {"bonds_to_the_slab_Å": {"F1–Zr(s)": [2.33], "Si2–Si(s)": [2.48], "F3–Zr(s)": [2.42]}, "own_bonds_Å": {"F1–Si2": 1.73, "Si2–F3": 1.67, "Si2–Cl4": 2.08, "Si2–Cl5": 2.13}, "bader_charge_e": -0.53, "bader_charges_e": {"F1": -0.88, "Si2": 2.63, "F3": -0.88, "Cl4": -0.71, "Cl5": -0.69}, "work_function_eV": {"clean": 4.95, "with_it": 5.54}, "d_band_centre_of_the_bonded_atoms_when_clean_eV": 1.31, "largest_move_of_a_slab_atom_Å": 0.26, "wavenumbers_cm-1": "36i 48 57 85 109 124 177 209 242 311 342 406 510 573 678", "structure_Å": "F1 0.00 0.00 1.27; Si2 0.11 1.57 1.98; F3 1.54 2.19 1.38; Cl4 0.83 0.73 3.74; Cl5 -1.02 3.10 2.94; Zr(s) -0.51 -0.40 -0.97; Si(s) -1.17 2.32 -0.01; Zr(s) 1.58 2.72 -0.97"}}, "notes": ["SiCl2F2* is taken as it lands from the gas, with no full bond from its Si to the slab. A form with one may be much lower, and may be the one in which it lands on another face.", "In RPBE the reactant lies above the free molecule at this structure, so that method's rates here mean little."], "run_times": ["a search for a fragment's poses with the learned potential PET-MAD (59 atoms): 490 s on 16 vCPUs (Intel Xeon).", "a search for a step's saddles with the learned potential PET-MAD, 2 runs (59 atoms): 762 to 1,731 s each on 16 vCPUs (AMD EPYC, Intel Xeon).", "rev-vdW-DF2 search for a saddle and its ends in our DFT code, with the learned potential PET-MAD choosing the steps, 2 runs (59 atoms): 608 to 2,162 s each on 16 vCPUs (AMD EPYC, Intel Xeon).", "rev-vdW-DF2 relaxation of a slab in our DFT code (54 atoms): 18 s on 16 vCPUs (AMD EPYC).", "rev-vdW-DF2 single point on a slab in our DFT code, with a search for lower electronic states, 3 runs (54 to 59 atoms): 10 to 330 s each on 16 vCPUs (AMD EPYC, Intel Xeon).", "r²SCAN+rVV10 single point on a slab in our DFT code, with a search for lower electronic states, 2 runs (54 to 59 atoms): 61 to 227 s each on 16 vCPUs (AMD EPYC, Intel Xeon).", "optB88-vdW single point on a slab in our DFT code, with a search for lower electronic states, 2 runs (54 to 59 atoms): 36 to 75 s each on 16 vCPUs (AMD EPYC, Intel Xeon).", "RPBE single point on a slab in our DFT code, with a search for lower electronic states, 2 runs (54 to 59 atoms): 42 to 50 s each on 16 vCPUs (Intel Xeon).", "searches for saddles and their ends with a learned potential, and not DFT (59 atoms): 16 s on one shared H100.", "rev-vdW-DF2 force constants of an adsorbate by finite differences in our DFT code (59 atoms): 444 s on 16 vCPUs (Intel Xeon)."]}